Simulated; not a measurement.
{"formula": "La2FePtO6", "space_group": "P-1", "property": "altermagnetism and spin splitting", "method": {"name": "r²SCAN+U (U = 2.5 eV on Fe)", "program": "dft", "known_error": "Its classing of a given order agreed with a second analysis for all 137 antiferromagnets in our tests, so it is as sure as the calculated order and structure."}, "notes": ["The values leave out spin–orbit coupling.", "The remaining notes are on the crystal's structure and ground state.", "In our tests on oxides, the gap in r²SCAN with a U missed measured ones by 0.5 eV on average, and was about as often too wide as too narrow.", "r²SCAN+U can choose the wrong magnetic order, or give one to a crystal that really has none."], "structure": {"cell": {"a": 5.555, "b": 5.676, "c": 5.589, "alpha": 119.85, "beta": 118, "gamma": 91.24}, "sites": [["La", "2i", 0.246, 0.7603, 0.4983], ["Fe", "1a", 0, 0, 0], ["Pt", "1e", 0.5, 0.5, 0], ["O", "2i", 0.1872, 0.2073, 0.8951], ["O", "2i", 0.2464, 0.3513, 0.5144], ["O", "2i", 0.3238, 0.815, 0.1184]], "relaxed_in": "r²SCAN+U (U = 2.5 eV on Fe)", "starting_structure": "a calculated one from the Alexandria database"}, "values": {"is_altermagnet": false, "largest_spin_moment_within_a_sphere_μB": 3.35}, "ground_state": {"method": "r²SCAN+U", "program": "dft", "energy_above_hull_meV_per_atom": 82, "magnetic_order": "antiferromagnetic"}, "notes_on_the_results": {"notes": ["In the calculated order, spins are parallel out to 5.59 Å, and opposed in all of the Fe–Fe pairs at 5.65 Å and in all at 5.68 Å. The real crystal's pattern can be another.", "It isn't an altermagnet, since a translation takes one spin's atoms to the other's, which makes the two spins' bands the same at every k-point. None of the orders that were searched is one."]}}